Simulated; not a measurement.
{"material": "amorphous La₂Si₂O₇", "defect": "Gd in place of La", "method": "These results are calculated by density functional theory, in the hybrid HSE06 unless a key names another functional. The film is modelled by 6 periodic cells, with no surface, which were chosen from 8 for a low energy, a wide gap and few dangling bonds. First the learned potential PET-MAD-S 1.6 quenched them from the melt at about 70 K/ps, with springs to keep hot anions from pairing. r²SCAN then aged each by keeping whichever of over 100 local disturbances lowered it, and r²SCAN+rVV10 relaxed it to zero stress. Plain r²SCAN then relaxed its atoms once more. Each site is a random La atom of a cell. The film only relaxes about the defect, and isn't melted or annealed with it, so an impurity that was there during growth may be bonded otherwise. Our plane-wave PAW DFT code relaxed each charge at fixed volume and spin, first in r²SCAN (500 eV) from distorted starts and from the neighbouring charges' structures, and then in HSE06 (450 eV) from the best of those, at Γ. Spin–orbit coupling and zero-point motion are left out. Charged cells have Kumagai and Oba's correction, and vertical levels that of Gake et al., both in our own code, with the film's dielectric constants from perturbation theory in r²SCAN, at Γ in one to three of its cells.", "known_error": "In our tests, mostly on vacancies, H and main-group guests in oxides and nitrides, a site's thermodynamic level in HSE06 moved by 0.05 eV in VASP at the same structures (root mean square), by 0.2 in a cell four times as large, and by 0.2 with 60% more starts, which moved a mean of six sites by 0.1. Most hardly moved, and a few by 1 eV or more. Those starts moved HSE06's vertical levels by 0.4 eV, and formation energies in both HSE06 and r²SCAN by 0.2, apart from two sites in Si₃N₄. Where we compared them, HSE06's gaps of such cells lay from about 1.5 eV under measured ones (SiO₂ and AlN) to about 1 over (Nb₂O₅), so whether a level near an edge is in a real film's gap isn't settled.", "check_against_measurements": "In HSE06, eleven vertical levels in amorphous oxides were 0.9 eV from measured absorption, photoemission and detrapping energies (root mean square), which misses our bar of 0.6, though an absorption also has the attraction that these leave out. The error in a change was 1.2 eV, against 2.1 for predicting none. HSE06's thermodynamic levels in two silicate glasses failed against redox potentials in melts: under 80% of pairs were in order, and changes were worse than predicting none. A melt compensates each charge and these cells don't, and the errors follow the defect's charge, by about 1 eV for each unit.", "warnings": ["Where a relaxed state has an unpaired hole on the film's anions, its spin was only tried parallel to the 4f shell's."], "definitions": "A level is the Fermi level at which two relaxed charges are equal in energy, whatever barrier lies between them. A vertical level keeps the atoms of its first charge, and has no attraction between electron and hole. Each method's edges are its own highest filled and lowest empty levels of the same cell with nothing added. They can be tail states, and they and the film's own traps can lie on the miscoordinated atoms that a fast quench leaves. U is the level at which a charge gains an electron less that at which it loses one. It is given only at sites where every carrier is on or beside the defect, and the spin on the Gd changes in both steps with no bond between anions made or broken, so its mean needn't be the difference of the mean levels. A carrier counts as spread if under about half of it lies in a sphere of 15 atoms' volume. So small a cell can't hold a shallow, hydrogen-like state. A state with no unpaired electron is spin-restricted. Each method has its own state of each charge, which is the lowest that it found, except that one with a spread carrier has to be 0.7 eV lower to count, and one with a carrier trapped elsewhere 0.5 eV. Charges that weren't tried can be lower, as the film itself can trap further carriers. A bond is any contact within 0.45 Å of the covalent radii's sum that no third atom bridges at over 80°. Formation energies have the Fermi level at the method's own valence edge, and exchange atoms with hcp Gd and double hcp La. They leave out what the glass itself gained, where undoing the defect shows a gain. If the Gd held all the change, its formal valence would be the charge plus 3. An atom's spin or share is that in its Voronoi cell.", "charges_tried": ["+1", "0", "−1"], "site": "2 of 6", "place_angstrom": [7.77, 9.98, 1.3], "bonds_of_the_La_that_was_there_in_r2scan": "O at 2.36, O at 2.40, O at 2.42, O at 2.46, O at 2.59, O at 2.64, O at 2.73 Å", "the_host_cells_atoms_by_number_of_bonds_in_r2scan": {"La": {"6": 3, "7": 6, "8": 11}, "O": {"2": 3, "3": 46, "4": 21}, "Si": {"4": 20}}, "structure_before_relaxing_made_from_the_r2scan_host": {"lattice_angstrom": [[11.827, -0.189, -0.436], [-0.199, 11.083, 0.387], [-0.418, 0.364, 11.994]], "positions_angstrom": {"La1": [1.03, 6.84, 3.81], "La2": [10.43, 5.67, 6.01], "La3": [8.43, 5.66, 9.57], "La4": [3.99, 1.27, 1.88], "La5": [2.91, 9.39, 6.31], "La6": [5.82, 4.3, 0.14], "La7": [7.05, 10.59, 5.03], "La8": [8.84, 6.11, 2.24], "La9": [1.8, 6.75, 9.69], "La10": [2.69, 10.22, 9.88], "La11": [11.55, 1.12, 1.29], "La12": [2.99, 3.25, 8.86], "La13": [9.23, 2.0, 6.92], "La14": [5.1, 6.84, 8.0], "La15": [2.03, 3.06, 4.61], "La16": [10.99, 10.38, 5.57], "La17": [5.8, 3.87, 4.61], "La18": [10.89, 8.59, 11.68], "La19": [8.29, 9.49, 8.28], "O20": [2.77, 7.09, 5.68], "O21": [8.95, 10.99, 6.29], "O22": [1.11, 5.15, 5.8], "O23": [4.07, 0.0, 7.26], "O24": [2.17, 2.31, 6.85], "O25": [2.13, 4.99, 2.81], "O26": [11.23, 2.18, 9.66], "O27": [1.05, 8.43, 1.99], "O28": [6.11, 4.75, 8.75], "O29": [0.45, 8.97, 9.79], "O30": [10.27, 4.05, 8.0], "O31": [6.45, 2.63, 1.75], "O32": [5.21, 0.39, 9.42], "O33": [1.73, 1.18, 9.04], "O34": [5.89, 10.26, 2.7], "O35": [4.79, 6.58, 1.01], "O36": [1.58, 9.41, 4.34], "O37": [9.56, 0.3, 8.83], "O38": [3.09, 4.09, 12.76], "O39": [-0.1, 6.92, 8.24], "O40": [9.83, 8.36, 1.66], "O41": [7.16, 8.4, 6.33], "O42": [2.78, 8.4, 11.36], "O43": [4.95, 7.71, 3.37], "O44": [5.21, 2.36, 7.78], "O45": [7.23, 3.42, 6.64], "O46": [10.95, 10.37, 3.06], "O47": [11.35, 2.41, 3.29], "O48": [6.78, 0.2, 7.2], "O49": [1.0, 4.36, 9.55], "O50": [6.89, 7.72, 9.32], "O51": [4.47, 0.16, -0.29], "O52": [9.88, 7.75, 9.54], "O53": [4.22, 6.35, 10.51], "O54": [8.41, 6.4, 4.69], "O55": [9.17, 1.73, 11.07], "O56": [7.08, 7.73, 1.85], "O57": [10.85, 7.92, 4.13], "O58": [8.65, 9.45, 3.68], "O59": [6.31, 5.38, 2.65], "O60": [6.08, 6.04, 5.99], "O61": [8.91, 3.49, 2.67], "O62": [4.16, 2.32, 3.9], "O63": [11.52, 1.29, 6.61], "O64": [6.67, 1.3, 11.32], "O65": [3.29, 8.36, 8.47], "O66": [7.57, 3.89, 11.29], "O67": [4.69, 9.82, 4.89], "O68": [1.9, 2.44, 2.27], "O69": [10.53, 5.81, 0.51], "O70": [3.0, 5.49, 7.84], "O71": [7.98, 9.22, 11.2], "O72": [10.54, 4.64, 10.42], "O73": [7.57, 2.56, 9.08], "O74": [4.69, 2.82, 10.55], "O75": [8.45, 6.34, 7.27], "O76": [5.42, 8.64, 11.3], "O77": [10.81, 5.09, 3.42], "O78": [3.41, 9.66, 2.52], "O79": [0.43, 6.75, 11.61], "O80": [10.78, 11.03, 11.55], "O81": [7.37, 1.86, 4.06], "O82": [1.22, 10.73, 7.26], "O83": [10.42, 8.93, 7.3], "O84": [7.2, 6.57, 11.58], "O85": [9.87, 3.5, 5.2], "O86": [1.48, 11.13, 2.13], "O87": [0.69, 4.02, 0.8], "O88": [3.65, 4.54, 5.53], "O89": [8.69, 1.0, 1.83], "Si90": [10.1, 8.98, 3.14], "Si91": [1.76, 9.68, 2.75], "Si92": [4.15, 7.63, 11.54], "Si93": [7.51, 6.82, 5.98], "Si94": [6.5, 3.36, 8.05], "Si95": [2.63, 5.58, 6.24], "Si96": [6.91, 8.04, 10.94], "Si97": [-0.56, 5.61, 12.13], "Si98": [1.21, 1.16, 7.49], "Si99": [10.27, 0.93, 10.11], "Si100": [11.28, 3.74, 9.22], "Si101": [10.29, 3.56, 3.65], "Si102": [7.83, 2.18, 2.52], "Si103": [4.75, 9.32, 3.36], "Si104": [7.74, 2.42, 10.74], "Si105": [2.14, 3.92, 1.61], "Si106": [5.8, 6.87, 2.28], "Si107": [11.1, 8.06, 8.48], "Si108": [5.38, 0.68, 7.8], "Si109": [5.1, 1.28, 10.8], "Gd110": [7.77, 9.98, 1.3]}}, "gap_in_hse06_ev": 5.89, "gap_in_r2scan_ev": 4.62, "levels": [{"charges": "+1/0", "above_valence_edge_in_hse06_ev": 0.38, "below_conduction_edge_in_hse06_ev": 5.51, "above_valence_edge_in_r2scan_ev": -0.03, "notes_on_hse06": ["Here the spin changes on the atoms beside the Gd, and hardly on the Gd itself."]}, {"charges": "0/−1", "above_valence_edge_in_hse06_ev": 5.27, "below_conduction_edge_in_hse06_ev": 0.62, "above_valence_edge_in_r2scan_ev": 4.32, "notes_on_hse06": ["Here a carrier lies mainly on the film's atoms beyond the defect's first neighbours at charge −1, in a trap that the film has anyway or that the defect made."]}], "vertical_levels": [{"from_charge": "+1", "to_charge": "0", "above_valence_edge_in_hse06_ev": 1.79, "below_conduction_edge_in_hse06_ev": 4.1}], "states_in_hse06": [{"charge": "+1", "unpaired_electrons": 8, "carriers": "on or beside the defect", "lowest_of_the_charges_tried_at_fermi_levels": "below 0.38 eV", "formation_energy_in_r2scan_ev": 0.35, "correction_included_in_hse06_ev": 0.11, "bonds_of_the_added_Gd": "O at 2.25, O at 2.28, O at 2.32, O at 2.40, O at 2.43, O at 2.50, O at 2.75 Å", "atoms_with_most_spin": [{"atom": "Gd110", "spin": 6.98}, {"atom": "O89", "spin": 0.76, "from_the_added_atom_angstrom": 2.5, "bonds": "Si at 1.70, Gd at 2.50 Å"}], "other_minima": [{"uncorrected_energy_over_this_in_hse06_ev": -0.24, "unpaired_electrons": 8, "carriers": "some trapped elsewhere in the film"}], "unpaired_electrons_tried_in_either_method": [8], "starts": {"HSE06": 3, "r²SCAN": 10}, "largest_force_ev_per_angstrom": 0.042, "relaxed_positions_of_atoms_that_moved_over_0.15_angstrom": {"La2": [10.43, 5.53, 6.09], "La8": [8.96, 6.24, 2.39], "La11": [11.75, 1.15, 1.23], "O40": [9.76, 8.63, 1.45], "O57": [10.7, 7.9, 3.79], "O58": [8.64, 9.67, 3.48], "O71": [7.8, 9.31, 11.16], "O82": [1.23, 10.77, 7.08], "O86": [1.6, 11.13, 2.22], "Si90": [10.11, 9.15, 2.94], "Gd110": [7.69, 9.84, 1.25]}}, {"charge": "0", "unpaired_electrons": 7, "carriers": "on or beside the defect", "lowest_of_the_charges_tried_at_fermi_levels": "above 0.38 eV and below 5.27 eV", "formation_energy_in_r2scan_ev": 0.32, "bonds_of_the_added_Gd": "O at 2.25, O at 2.32, O at 2.33, O at 2.35, O at 2.43, O at 2.52, O at 2.83 Å", "atoms_with_most_spin": [{"atom": "Gd110", "spin": 6.99}], "unpaired_electrons_tried_in_either_method": [7], "starts": {"HSE06": 2, "r²SCAN": 10}, "largest_force_ev_per_angstrom": 0.017, "relaxed_positions_of_atoms_that_moved_over_0.15_angstrom": {"O71": [7.84, 9.3, 11.31]}}, {"charge": "−1", "unpaired_electrons": 8, "carriers": "some trapped elsewhere in the film", "lowest_of_the_charges_tried_at_fermi_levels": "above 5.27 eV", "formation_energy_in_r2scan_ev": 4.64, "correction_included_in_hse06_ev": 0.13, "bonds_of_the_added_Gd": "O at 2.25, O at 2.31, O at 2.32, O at 2.36, O at 2.39, O at 2.56, O at 2.88 Å", "atoms_with_most_spin": [{"atom": "Gd110", "spin": 6.99}, {"atom": "La15", "spin": 0.23, "from_the_added_atom_angstrom": 7.7, "bonds": "O at 2.35, O at 2.38, O at 2.43, O at 2.46, O at 2.65, O at 2.69, O at 2.72 Å"}, {"atom": "La16", "spin": 0.15, "from_the_added_atom_angstrom": 5.3, "bonds": "O at 2.28, O at 2.35, O at 2.42, O at 2.47, O at 2.48, O at 2.94 Å"}], "other_minima": [{"uncorrected_energy_over_this_in_hse06_ev": 0.41, "unpaired_electrons": 8}], "unpaired_electrons_tried_in_either_method": [8], "starts": {"HSE06": 2, "r²SCAN": 11}, "largest_force_ev_per_angstrom": 0.013, "relaxed_positions_of_atoms_that_moved_over_0.15_angstrom": {"O36": [1.63, 9.2, 4.25], "O71": [7.88, 9.28, 11.33], "O82": [1.27, 10.67, 7.51], "Gd110": [7.82, 9.89, 1.43]}}]}